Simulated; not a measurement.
{"formula": "AlTiTaO6", "space_group": "P-31c", "property": "relaxed structure and formation energy", "method": {"name": "r²SCAN", "program": "dft", "known_error": "On oxides and halides in our tests, it missed measured formation enthalpies by 0.07 eV per atom and volumes by 1% on average. Its competing phases and elements may have used any of our builds. Put on one zero, their energies agreed within 0.13 meV per atom in nine of ten, but about one magnetic run in fifty ended in another state."}, "notes": ["A learned potential took the relaxation's first steps, and DFT finished it. No distortion of lower symmetry was looked for, except any that an order of spins or orbitals brings, so the crystal may be unstable against one.", "The values with spin–orbit coupling rest on a further run, with no atom moved. All the others leave it out.", "The hull is built from a list of measured and predicted phases of these elements, in the same method. Most of those were relaxed by a learned potential and then loosely by DFT, which in a few left the potential's cell as it was.", "In our tests the cohesive energies of 22 transition metals missed by 0.4 eV per atom on average, and a compound carries its elements' errors in proportion.", "Through its 6 O, Al shares edges with 3 Ti, and corners with 6 Ta. Through its 6 O, Ti shares edges with 3 Al, and corners with 6 Ta. Through its 6 O, Ta shares corners with 6 Al and 6 Ti.", "The formation energy is relative to fcc Al, ω-Ti (lower in r²SCAN than its usual form), bcc Ta and O₂ molecules.", "The gap in r²SCAN is typically 20 to 30% too narrow, by our tests."], "values": {"formation_energy_eV_per_atom": -3.196, "energy_above_hull_meV_per_atom": 52, "cohesive_energy_eV_per_atom": 6.89, "band_gap_eV": 2.86, "gap_is_direct": false, "least_direct_gap_eV": 3.07, "density_g_per_cm3": 6.46, "volume_Å3_per_atom": 10.04, "magnetic_order": "none", "formation_energy_with_spin_orbit_eV_per_atom": -3.194, "band_gap_with_spin_orbit_eV": 2.86, "least_direct_gap_with_spin_orbit_eV": 3.07, "dimensions_of_bonding": 3, "is_polar": false, "nearest_neighbours_Å": {"Al–O": 1.9, "Ti–O": 1.95, "Ta–O": 2.0}, "neighbours": {"Al": "6 O at 1.90 Å [AlO₆ octahedron]", "Ti": "6 O at 1.95 Å [TiO₆ octahedron, angles 85 to 94°]", "Ta": "6 O at 2.00 Å [TaO₆ octahedron]", "O": "1 Al at 1.90 Å, 1 Ti at 1.95 Å and 1 Ta at 2.00 Å"}, "shortest_distances_of_other_pairs_Å": {"Al–Ti": 2.81, "Al–Ta": 3.57, "Ti–Ta": 3.57}, "lowest_mixture_of_other_formulas": [{"formula": "AlTaO4", "space_group": "Pbcn", "share_of_atoms": 0.667, "formation_energy_eV_per_atom": -3.209, "structure_is_from": "the Materials Project"}, {"formula": "TiO2", "space_group": "I4_1/amd", "share_of_atoms": 0.333, "formation_energy_eV_per_atom": -3.326, "structure_is_from": "the Materials Project"}], "energy_above_that_mixture_meV_per_atom": 52}, "structure": {"cell": {"a": 4.872, "c": 8.792}, "sites": [["Al", "2c", "1/3", "2/3", 0.25], ["Ti", "2d", "2/3", "1/3", 0.25], ["Ta", "2b", 0, 0, 0], ["O", "12i", 0.008, 0.3393, 0.1312]], "relaxed_in": "r²SCAN", "before_relaxation": {"source": "a calculated one from the Alexandria database", "space_group": "P-31c", "cell": {"a": 4.918, "c": 8.874}, "sites": [["Al", "2c", "1/3", "2/3", 0.25], ["Ti", "2d", "2/3", "1/3", 0.25], ["Ta", "2b", 0, 0, 0], ["O", "12i", 0.0079, 0.3388, 0.1312]]}}, "notes_on_the_results": {"notes": ["Another structure of this formula, one from the Materials Project in space group P4_2nm, lies 27 meV per atom below the crystal. That structure has a formation energy of −3.223 eV per atom and 10.3 Å³ per atom, and is listed with 18 atoms in its primitive cell. On its own mesh of k-points, that structure's gap is 2.5 eV in r²SCAN.", "The TiO₂ in the mixture lies 14 meV per atom below its usual form, which is in space group P4_2/mnm (COD 9001681).", "No moments survive from a start with parallel spins.", "The band gap is indirect, from Γ to M. The least direct gap lies at Γ."]}, "run_times": {"relaxation_and_ground_state": ["The learned potential PET-MAD, first guess at the structure, which DFT may not use (18 atoms): 16 s on 4 vCPUs (AMD EPYC).", "r²SCAN single point, 3 runs (18 atoms): from 7 s (48 k-points) to 15 s (320 k-points) on 4 vCPUs (AMD EPYC), summing to 33 s.", "r²SCAN relaxation (18 atoms, 75 k-points, 4 steps): 12 s on 4 vCPUs (AMD EPYC).", "r²SCAN single point with band energies (18 atoms, 75 k-points, bands at 68 k-points): 7 s on 16 vCPUs (AMD EPYC).", "r²SCAN single point with band energies, 2 runs (18 atoms, 75 k-points): 9 s (bands at 12 k-points) and 10 s (bands at 21 k-points) on 4 vCPUs (AMD EPYC).", "r²SCAN+SOC single point with band energies (18 atoms, 48 k-points, bands at 10 k-points): 8 s on 16 vCPUs (AMD EPYC).", "Together these used 9.3 vCPU-minutes."]}}